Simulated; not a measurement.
{"formula": "CeNi2Al3", "space_group": "P6/mmm", "property": "sound speeds, the Debye temperature, and rough estimates of the thermal conductivity", "method": {"name": "Christoffel's equation for sound, starting from the crystal as relaxed in revPBE", "program": "dft", "run_in": "revPBE", "by_quantity": ["Debye temperature, longitudinal speed of sound, transverse speed of sound: revPBE, from the elastic constants"], "in_general": "The elastic constants, from strained cells in the ground state's own method, give the speeds and the Debye temperature. Cahill's model gives the conductivity of a glass, and Slack's formula a rough one for the crystal, with no scattering calculated and the anharmonicity guessed from Poisson's ratio. In our test on 51 measured crystals, with r²SCAN's elastic constants, Slack's was typically off by a factor of 2.6, either way. The ground state's own program gives the stresses. Our own scripts fit the elastic constants to them, and apply the published formulas."}, "values": {"longitudinal_sound_speed_of_a_polycrystal_in_km/s": 5.95, "shear_sound_speed_of_a_polycrystal_in_km/s": 3.51, "Debye_mean_of_the_sound_speeds_in_km/s": 3.88, "highest_sound_speed_in_any_direction_in_km/s": 6.16, "lowest_sound_speed_in_any_direction_in_km/s": 3.37, "acoustic_impedance_of_a_polycrystal_in_MRayl": 33.5, "Debye_temperature_from_the_elastic_constants_in_K": 453, "least_lattice_thermal_conductivity_at_300_K_by_Cahill's_model_in_W/(m_K)": 0.97, "lattice_thermal_conductivity_at_300_K_by_Slack's_formula_in_W/(m_K)": null}, "structure": {"cell": {"a": 5.323, "c": 4.068}, "sites": [["Ce", "1a", 0, 0, 0], ["Ni", "2c", "1/3", "2/3", 0], ["Al", "3g", 0.5, 0, 0.5]], "relaxed_in": "revPBE", "starting_structure": "a calculated one from the Materials Project"}, "notes_on_the_results": {"notes": ["Sound, from the elastic constants by the DFT code's revPBE: in a polycrystal 5.95 km/s lengthwise and 3.51 in shear, from a bulk modulus of 107 GPa, a shear modulus of 69.4 GPa and a density of 5.63 g/cm³. Its acoustic impedance is 33.5 MRayl.", "The three waves' speeds in km/s are 5.72, 3.72 and 3.37 along a; 6.11, 3.72 and 3.72 along c. Over all directions they range from 3.37 to 6.16.", "Debye temperature: 453 K, from a mean speed of 3.88 km/s, which is over the single crystal's directions and weights the slowest waves most.", "Cahill's model gives 0.97 W/(m K) at 300 K for the conductivity that its lattice would have as a glass, which is roughly the least that it could have.", "In revPBE it is a metal, whose electrons carry and scatter heat, so Slack's estimate is left out."]}, "run_times": {"this_calculation": ["revPBE relaxation in a fixed cell for the elastic constants, 4 runs (6 atoms, 2,873 k-points): from 4 s (1 step) to 29 s (3 steps) on 16 vCPUs, summing to 68 s."]}}